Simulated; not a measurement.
{"formula": "ScO2", "space_group": "C2/m", "property": "point defect", "of": {"defect": "Cl on O's site", "site": ["O", "4i", 0.4012, 0, 0.5452]}, "method": {"name": "r²SCAN supercell at one k-point, searched from several starting structures in PBEsol, corrected for its size, and set against HSE06's band edges", "program": "VASP 6.6.1, with our DFT code for the band edges and the permittivity, and pydefect 0.10.1 for the correction", "known_error": "Twenty donors' levels were 0.15 eV from measured ones on average, but the seven deeper than 0.1 eV were 0.4 off and the worst 1.4; formation energies were 0.5 eV off for Schottky and Frenkel pairs, nearly all in halides, and a like calculation of neutral oxygen vacancies was 0.8 eV off."}, "notes": ["Charges from +1 to −1 were calculated, in a supercell of 96 atoms whose images lie 10.7 Å apart. There, at one mean-value k-point, away from Γ, VASP relaxed eleven defect structures with PBEsol, and then, with r²SCAN, the best at each charge that the defect held. A relaxation stops, often at its first step in the second functional, once it is predicted to gain under 4 meV more in the first or 8 meV in the second, and that gain is counted. One that runs out of steps may have up to 50 meV left. The size correction (after Kumagai and Oba) uses a static permittivity of 12.0 to 13.6 by axis. Of two sites it is on the one that is lowest at a charge of +1, by 0.39 eV in PBEsol. Its other charges were started only there, and on another site its levels may differ.", "The remaining notes are on the crystal's structure and ground state.", "The gap in r²SCAN is typically 20 to 30% too narrow, by our tests."], "caution": "Some of these results are doubtful; see the notes after them.", "values": {"host_band_gap_eV": 5.32, "stable_charges": [1, 0, -1], "transition_levels": [{"charges": "+1/0", "above_valence_band_eV": 2.73, "below_conduction_band_eV": 2.58}, {"charges": "0/-1", "above_valence_band_eV": 2.85, "below_conduction_band_eV": 2.47}], "formation_energy_with_fermi_level_at_valence_band_top_eV": {"+1": 2.22, "0": 4.95, "-1": 7.8}, "formation_energy_with_fermi_level_in_mid_gap_eV": 4.88, "growth_for_these_energies": {"chemical_potentials_from_elements_at_0_K_eV": {"Cl": -1.2, "O": 0.0}, "in_equilibrium_with": ["the phases into which the crystal would decompose, in its place", "Cl₂ gas at 1000 K and 1 bar"]}, "unpaired_electrons": {"+1": 0, "0": 1, "-1": 0}, "capture_of_a_carrier": {"charge_before": 0, "captures": "hole", "zero_phonon_line_eV": 2.73, "relaxation_energy_eV": 1.62, "mean_phonon_energy_meV": 42, "huang_rhys_factor": 38.3, "classical_barrier_to_nonradiative_capture_eV": 0.19, "emission_peak_if_radiative_eV": 1.11, "emission_width_at_300_K_eV": 0.75}}, "structure": {"cell": {"a": 6.569, "b": 3.368, "c": 5.746, "beta": 95.8}, "sites": [["Sc", "4i", 0.1784, 0, 0.2254], ["O", "4i", 0.1426, 0, 0.8536], ["O", "4i", 0.4012, 0, 0.5452]], "relaxed_in": "r²SCAN", "starting_structure": "a calculated one from the Open Quantum Materials Database"}, "ground_state": {"method": "r²SCAN", "program": "our DFT code", "energy_above_hull_meV_per_atom": 77, "magnetic_order": "none"}, "notes_on_the_results": {"notes": ["Aligned by the mean electrostatic potential, HSE06's valence-band top lies 0.81 eV below r²SCAN's, and its conduction-band bottom 0.56 eV above r²SCAN's, whose gap is 3.94 eV with the supercell's settings. Unless it is said below, a deep level stays put while those edges move, so its depth changes by that edge's shift.", "At a charge of +1, it has 1 O at 1.61 Å, where O had 1 O at 1.45 Å. At a charge of 0, with one unpaired electron and 79% of the atoms' spin on one O and one Cl, it has 1 O at 2.01 Å and 3 Sc at 2.38 to 2.43 Å, where O had 1 O at 1.45 Å and 3 Sc at 2.23 Å. At a charge of −1, it has 4 O at 2.28 to 2.68 Å and 3 Sc at 2.34 to 2.41 Å, where O had 4 O at 1.45 to 2.62 Å and 3 Sc at 2.23 Å, and one O atom has moved 0.8 Å away from the defect's site.", "By these energies the crystal can't form from O₂ at 1000 K and 1 bar (−1.10 eV for O), so, of the growths that its competing phases allow, the one that needs the least of that gas is taken, whether or not it is the best. These energies put the crystal 73 meV per atom above its competing phases of other formulas, so it is taken as level with them, which narrows the chemical potentials' range or fixes them.", "At a charge of 0 the defect can capture a hole from the valence-band top, which frees 2.73 eV. The atoms then move, by 2.2 amu^½ Å in mass-weighted distance, and give 1.62 eV to phonons, so the emission peaks at 1.11 eV. Of that relaxation, 0.24 eV is the correction for the cell's size, mostly for the ions' polarisation beyond it. The motion and its forces are only those within the cell. By the forces that set off that motion, the phonons' mean energy is 42 meV, and so the Huang–Rhys factor is 38. That makes the band 0.62 eV wide at half its height in the cold, and 0.75 eV at 300 K. The two states' parabolas cross 0.19 eV up, which is the classical barrier to capture without light. Any error in HSE06's gap passes into these energies. Stiff modes rule the phonons' mean energy, so the Huang–Rhys factor is a lower bound. The hole is taken from its band's edge, though by this method it first traps itself in this crystal, by 0.62 eV, which would lower the zero-phonon line by as much. In our tests in GaN, this method's emission peaks were 0.15 to 0.9 eV too low.", "No growth is in equilibrium with so unstable a crystal. Its own atoms' chemical potentials are on average 0.07 eV higher than those that are used, and one element's may be many times that, which would shift the formation energies, but not the levels.", "The charge 0 is stable by only 0.06 eV, which is within this method's error, so it may not be stable at all. Only the nearest neighbours are listed, so longer bonds may be left out. HSE06 often makes so wide a gap too narrow, by a few tenths of an eV or, in the widest, by over 2 eV, so levels may lie further from one edge or both than is given, and one just inside the true gap may be missed. The edges' error also passes into the formation energies of charged states, and of those with a shallow or localised carrier."]}, "run_times": {"this_property": ["Our DFT code, r²SCAN single point (6 atoms, 160 k-points): 4 s on 4 vCPUs (Intel Xeon 6975P-C).", "Our DFT code, HSE06 single point with band energies (6 atoms, 100 k-points, bands at 8 k-points): 19 s on 16 vCPUs (AMD EPYC).", "Our DFT code, r²SCAN single point with band energies (6 atoms, 300 k-points, bands at 4 k-points): 3 s on 4 vCPUs (AMD EPYC 9R45).", "Our DFT code, r²SCAN DFPT Γ-point phonons, permittivity and Born charges with their ground state (6 atoms, 160 k-points, further k-points of its own for the field's response): 13 s on 4 vCPUs (Intel Xeon 6975P-C).", "pydefect, finite-size charge corrections, 12 runs: 2 to 3 s each on 4 vCPUs (AMD EPYC), summing to 32 s.", "Its runs, timed or not, include those on the perfect crystal, and any on an element, but not those behind its hull of competing phases."]}}